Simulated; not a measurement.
{"formula": "Co2Zn", "space_group": "I4/mmm", "property": "orbital make-up of the electronic states", "method": {"name": "r²SCAN, with Löwdin's projections of the states", "program": "our DFT code", "known_error": "In our tests on 61 crystals, our DFT code and VASP agreed within 0.05 eV on a centre and 1 point on a share nine times in ten, but another choice of orbitals often changes a share by 10 to 60% of itself, and typically moves a centre by 0.1 eV, or by 0.3 for an early metal's d and 0.7 for a metal's p."}, "notes": ["Our DFT code projects the states on free atoms' orbitals, made orthogonal by Löwdin's method, and our own script averages over energy, so counts and shares are approximate.", "A shell's centre is the mean energy of the middle 80% of its filled states, over all its element's atoms, and its marks are the means around their 10% and 90% points. Its count includes its share of the bonds, so a formally empty shell has one too.", "In our tests against measurement (in arXiv:1505.05245 and arXiv:2007.11150), r²SCAN put the d states of Zn and Cd 1.6 to 3.2 eV too high.", "Energies are from the Fermi level, and states are counted down to −12 eV, or −17 for Zn 3d. A shell may have gaps between its marks, so its centre is a mean and needn't be a level. Weight in a distant band can pull a mark far out, and the centre too.", "Densities of states are of both spins, and are converged to about 5%, except beside narrow peaks and in dips. Those at the Fermi level are averaged over about 0.1 eV, so beside a steep edge they take in its tail.", "The rest of the states lies in shells that aren't named, such as most elements' outer s, or in no orbital, as between the atoms. Most metals' empty p shells aren't projected on, so their neighbours' counts and shares take in part of that weight.", "The remaining notes are on the crystal's structure and ground state.", "r²SCAN puts the magnetic metals Cr, Fe and Co too low in energy beside many of their compounds, so one that has been made can seem unstable, most of all where that element is among its competing phases.", "r²SCAN can give a metal moments that are too large, or that the real one lacks, and can choose the wrong order."], "caution": "The crystal's structure or ground state is in some doubt; see the notes after the results.", "values": {"filled_shells": {"Co 3d": {"electrons_per_atom": 7.9, "centre_eV": -2.6, "lower_mark_eV": -4.6, "upper_mark_eV": -0.8}, "Zn 3d": {"electrons_per_atom": 10.0, "centre_eV": -7.68, "lower_mark_eV": -8.2, "upper_mark_eV": -6.9}}, "states_at_the_fermi_level_per_eV_per_atom": 0.52, "mean_states_per_eV_per_atom_in_ranges_from_the_fermi_level": {"−1.5 to 0 eV": 1.04, "−0.3 to 0 eV": 0.54, "0 to 0.3 eV": 0.57, "0 to 1.5 eV": 0.81}, "shares_at_the_fermi_level_percent": {"Co 3d": 76, "Zn 3d": 1, "the rest": 23}, "states_at_the_fermi_level_per_eV_per_atom_of_its_element": {"Co 3d": 0.6, "Zn 3d": 0.012}}, "structure": {"cell": {"a": 2.588, "c": 10.355}, "sites": [["Co", "4e", 0, 0, 0.3253], ["Zn", "2a", 0, 0, 0]], "relaxed_in": "r²SCAN", "starting_structure": "a calculated one from the Alexandria database"}, "ground_state": {"method": "r²SCAN", "program": "our DFT code", "energy_above_hull_meV_per_atom": 50, "magnetic_order": "ferromagnetic"}, "notes_on_the_results": {"notes": ["Within 1.5 eV of the Fermi level the density of states, per eV and atom and averaged over about 0.1 eV, is highest (2.02) at −1.45 eV. It stays above half of that from −1.63 to −0.63 eV, which reaches beyond those 1.5 eV. Within 1.5 eV of the Fermi level it is lowest (0.44) at +0.40 eV.", "The remaining notes are on the crystal's structure and ground state.", "Learned potentials relaxed some other structures of this formula and put them higher, and DFT didn't calculate them, so one may still be lower."]}, "run_times": {"this_property": ["Our DFT code, r²SCAN single point with density of states (3 atoms, 14×14×14 k-mesh, 26×26×26 k-mesh for the density of states, spin-polarised): 20 s on 16 vCPUs (AMD EPYC)."]}}